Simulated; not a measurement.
{"material": "amorphous SiO₂/largely crystalline HfO₂ with an oxide layer of Dy, at 10.9×10¹⁴ cations/cm²", "family": "thinner and thicker dipole layers between amorphous silica and largely crystalline hafnia", "design": {"dopant": "Dy", "codopant": null, "share": 50, "cations": 12}, "added_cations_1e14_per_cm2": {"Dy": 10.88}, "method": "Learned potentials made this structure. NEP89 quenched the two films, and PET-MAD relaxed them, and then, with every mass set to 25 u, melted the middle of the stack at 5000 K, held it at 3200 K for 4.5 ps, cooled it to 1400 K in 9 ps and then to 100 K, and relaxed it. r²SCAN in our DFT code at 500 eV (PAW, Γ point, dipole correction) then relaxed it for up to 12 steps, towards 0.12 eV/Å. Atoms tagged 0 stayed where the potentials put them, and those tagged 2 moved as one body. The undoped stacks' and crystalline oxides' values were calculated beforehand in our DFT code, with the same PAW files. A threshold shift is the vacuum step of a blank, which is the same stack with a layer of HfO₂, less this stack's. The learned potential is poor for open 4f shells, so it melted Y in place of Dy, and only the DFT relaxation tells the two apart. There Dy is trivalent, with its 4f electrons held in the core, so their levels are left out of the gap. The blank's layer has as many cations as this one. What HSE06 adds to the blank is taken from a blank with eight. No cell was tested for whether bonds still join the silica to the hafnia.", "check_against_measurements": "At this dose the method failed its check. With La, Al and Y, mean shifts from the blank were 0.37 V off, where predicting no shift gives 0.29, though the three came out in the measured order. From the stack with no layer, which wasn't the check's zero, they were 0.20 V off. The measured values were interpolated or scaled from other doses, and the other elements and quantities are unchecked at this one. Measured with Dy alone, in other stacks: about −0.25 V from a 1 nm cap, of which an unknown share reached the interface (Van Elshocht et al., Journal of Vacuum Science and Technology B 27, 209, 2009).", "limits": "There is no silicon channel, gate metal or fixed charge, and the layer was put at the interface by hand. The potentials have no explicit long-range electrostatics. PET-MAD's energies favour large dipoles more than r²SCAN's do, so it probably exaggerates differences between layers. The slab's free faces can set its gap. The melt's height is fixed by an assumed volume for each oxide, which the added thickness mostly repeats.", "note": "This is one small glass. Its step scatters from glass to glass by 0.6 to 1.2 V, depending on the layer, so only the mean of many is a prediction. A state's shares are as our DFT code divides it among the atoms, and another division would give other shares.", "caution": "Some of these results are doubtful; see the notes after them.", "zero_of_the_shifts": "The blank only adds HfO₂ to HfO₂, which should shift nothing, yet its vacuum step lies 0.41 ± 0.05 V from that of the stack with no layer, for an unknown cause. So the zero of these shifts is unsure by about that much, and those from the blank were mostly more negative than the measured ones.", "threshold_shift_of_all_cells_V": {"mean": -0.648, "standard_error": 0.07, "cells": 127, "mean_from_the_stack_with_no_layer": -0.243}, "r2SCAN": {"vacuum_step_hafnia_less_silica_eV": 0.122, "slab_gap_eV": 4.026, "highest_filled_state_shares": {"O": 0.96, "Si": 0.0, "Hf": 0.04, "Dy": 0.0}, "lowest_empty_state_shares": {"O": 0.67, "Si": 0.19, "Hf": 0.06, "Dy": 0.08}, "threshold_shift_V": -1.87, "largest_force_left_eV_per_angstrom": 0.074, "dopants": {"Dy": {"effective_coordination_number": 5.77, "oxygen_bond_angstrom": 2.293, "share_of_its_oxygens_on_Si": 0.28, "share_of_its_oxygens_on_Hf": 0.74}}, "Si_O_Si_bridges": 43, "oxygens_on_one_Si": 10, "O_O_bonds": 0}, "structure_from_the_learned_potentials": {"cell_angstrom": [10.5, 10.5, 31.0], "elements": "O Si O O O Si Si Si Si O O Si O O O O Si O O O O O O Si O Si O O O O O Si O O O O Si O O Si O O Si O Si Si O O O Si Si Si Si O Si Si O Si O O O Si Si O O O O O O O O O O Hf O O O Hf Hf Hf O O O Hf O O O O Hf Hf Hf Hf O Hf Hf O O O O O Hf Hf O O O Hf Hf Hf O O O O O O O Hf O O O O O O O Hf O O Hf Hf Hf O O Hf O O O O Hf O O O O O O Hf O O Dy O Dy O Dy O O O Dy Dy O Dy Dy Dy O O Dy O O O O O O Dy O Dy Dy O", "tags": "100111011111110000011000110101110111101010111000010100011101000001110001222211122121211111112122112221212221222211121112211212122111221122112212111111111111111111111111111111", "positions_angstrom": [[2.071, 3.786, 13.958], [4.524, 10.298, 6.134], [1.972, 4.996, 6.68], [3.329, 0.006, 10.157], [4.397, 5.821, 10.758], [5.126, 2.274, 11.746], [3.104, 3.962, 7.25], [10.193, 6.716, 12.538], [5.749, 8.93, 11.507], [0.948, 8.745, 10.425], [7.025, 9.837, 11.992], [0.726, 9.148, 12.015], [3.984, 1.28, 12.385], [8.909, 3.572, 13.959], [4.598, 0.019, 7.772], [3.506, 0.895, 5.471], [0.924, 6.164, 7.145], [7.426, 4.479, 6.527], [9.435, 8.549, 8.844], [9.042, 6.911, 13.648], [4.38, 9.275, 12.282], [1.912, 10.171, 7.076], [0.801, 6.593, 8.714], [9.848, 1.529, 6.478], [0.286, 5.241, 12.895], [5.951, 6.222, 10.885], [3.828, 8.836, 5.91], [9.996, 1.365, 14.552], [4.62, 3.964, 6.583], [5.641, 2.898, 13.117], [4.388, 3.198, 10.675], [0.0, 7.642, 9.698], [3.237, 8.404, 8.428], [8.464, 1.577, 12.332], [6.911, 4.85, 11.18], [1.075, 8.539, 16.985], [3.338, 10.43, 11.784], [7.57, 10.186, 7.727], [6.296, 1.514, 10.892], [2.565, 8.672, 6.954], [9.786, 9.652, 12.407], [9.697, 3.078, 6.885], [9.608, 2.26, 13.253], [6.165, 7.421, 11.912], [1.081, 6.904, 17.261], [2.15, 1.126, 6.354], [9.974, 0.565, 7.791], [9.91, 5.659, 6.761], [6.497, 2.114, 7.114], [3.527, 4.5, 10.319], [7.138, 0.727, 6.544], [7.657, 0.699, 11.272], [8.919, 4.444, 7.233], [8.658, 4.427, 8.851], [4.135, 9.626, 9.057], [7.293, 4.936, 9.532], [5.433, 9.058, 9.909], [1.303, 4.01, 12.559], [6.092, 4.233, 8.729], [1.891, 10.202, 12.392], [2.488, 2.455, 7.25], [8.942, 10.105, 8.609], [6.124, 3.7, 7.186], [1.508, 7.546, 6.471], [8.492, 1.073, 5.699], [6.805, 6.508, 9.501], [8.563, 0.318, 10.014], [9.796, 6.796, 10.928], [3.309, 4.565, 8.715], [6.03, 0.002, 5.598], [0.724, 1.404, 5.621], [2.184, 4.418, 11.245], [3.71, 2.782, 23.711], [5.46, 3.899, 23.993], [0.214, 5.309, 23.511], [5.454, 5.27, 25.462], [10.032, 6.447, 17.462], [7.664, 8.39, 20.659], [10.477, 5.204, 21.313], [7.213, 1.316, 25.102], [7.211, 0.059, 23.52], [9.925, 3.376, 16.498], [1.959, 0.02, 25.474], [10.068, 9.615, 17.811], [7.208, 8.033, 23.703], [3.901, 7.422, 20.726], [1.544, 6.553, 21.279], [0.462, 9.371, 19.7], [2.014, 8.199, 20.206], [3.43, 5.62, 21.48], [0.449, 2.347, 19.107], [3.994, 3.552, 17.93], [3.699, 5.31, 23.511], [5.932, 6.933, 15.739], [8.964, 3.898, 23.995], [8.957, 5.273, 25.462], [5.909, 8.821, 21.837], [7.282, 0.647, 14.974], [8.966, 0.02, 25.472], [5.461, 0.021, 25.475], [5.458, 9.151, 24.002], [4.811, 9.826, 20.623], [3.707, 0.058, 23.518], [8.905, 6.464, 20.844], [0.213, 2.783, 23.713], [3.704, 6.561, 25.096], [1.961, 3.9, 23.999], [0.17, 0.078, 21.341], [0.212, 0.06, 23.514], [0.207, 8.034, 23.706], [5.464, 2.463, 25.522], [1.953, 7.713, 25.526], [8.893, 4.056, 21.927], [3.695, 3.117, 15.94], [8.548, 8.547, 18.839], [3.712, 1.314, 25.102], [4.039, 7.612, 16.312], [2.124, 2.867, 18.047], [6.532, 6.651, 20.156], [1.963, 2.463, 25.529], [5.458, 7.71, 25.524], [7.668, 5.716, 15.948], [7.932, 1.187, 17.743], [7.206, 6.563, 25.091], [2.814, 0.587, 15.311], [7.203, 5.309, 23.507], [7.186, 5.045, 21.266], [8.959, 9.151, 23.998], [0.213, 1.312, 25.102], [0.051, 4.198, 19.648], [2.063, 4.082, 21.873], [8.347, 2.067, 15.986], [7.215, 2.784, 23.708], [8.954, 7.713, 25.523], [5.292, 4.277, 21.818], [1.92, 9.414, 21.812], [1.956, 9.151, 23.999], [3.706, 8.034, 23.712], [0.409, 0.897, 17.547], [3.728, 4.732, 19.694], [1.957, 5.271, 25.473], [8.962, 2.464, 25.529], [9.047, 9.324, 21.791], [0.207, 6.565, 25.096], [6.672, 3.079, 15.702], [6.395, 7.469, 17.66], [6.921, 9.689, 17.134], [1.581, 1.532, 20.58], [3.21, 9.58, 16.759], [0.355, 2.708, 12.3], [3.363, 5.189, 15.18], [4.684, 5.255, 17.106], [4.989, 2.32, 19.024], [5.068, 0.154, 16.767], [9.798, 5.296, 15.392], [4.475, 6.844, 18.586], [0.964, 7.717, 12.795], [6.882, 4.406, 13.966], [8.044, 6.114, 18.314], [1.485, 2.142, 15.825], [3.48, 9.258, 19.067], [6.612, 8.548, 15.018], [8.422, 9.409, 14.116], [5.141, 1.114, 21.257], [7.395, 4.069, 19.56], [1.463, 6.014, 15.954], [6.482, 9.904, 19.562], [2.08, 6.814, 18.532], [9.465, 1.282, 20.176], [3.616, 2.549, 20.995], [8.992, 9.397, 16.209], [5.038, 1.486, 15.06], [7.079, 1.802, 19.667], [5.208, 5.756, 14.243]]}, "structure_after_r2SCAN": {"cell_angstrom": [10.5, 10.5, 31.0], "elements": "O Si O O O Si Si Si Si O O Si O O O O Si O O O O O O Si O Si O O O O O Si O O O O Si O O Si O O Si O Si Si O O O Si Si Si Si O Si Si O Si O O O Si Si O O O O O O O O O O Hf O O O Hf Hf Hf O O O Hf O O O O Hf Hf Hf Hf O Hf Hf O O O O O Hf Hf O O O Hf Hf Hf O O O O O O O Hf O O O O O O O Hf O O Hf Hf Hf O O Hf O O O O Hf O O O O O O Hf O O Dy O Dy O Dy O O O Dy Dy O Dy Dy Dy O O Dy O O O O O O Dy O Dy Dy O", "tags": "100111011111110000011000110101110111101010111000010100011101000001110001222211122121211111112122112221212221222211121112211212122111221122112212111111111111111111111111111111", "positions_angstrom": [[2.134, 3.83, 13.829], [4.524, 10.298, 6.134], [1.972, 4.996, 6.68], [3.357, 0.051, 10.126], [4.452, 5.923, 10.706], [5.204, 2.347, 11.691], [3.104, 3.962, 7.25], [10.278, 6.842, 12.509], [5.772, 8.994, 11.486], [1.027, 8.796, 10.322], [7.002, 9.967, 11.947], [0.781, 9.256, 11.893], [4.111, 1.304, 12.324], [9.022, 3.657, 13.84], [4.598, 0.019, 7.772], [3.506, 0.895, 5.471], [0.924, 6.164, 7.145], [7.426, 4.479, 6.527], [9.435, 8.549, 8.844], [9.136, 7.074, 13.598], [4.376, 9.285, 12.243], [1.912, 10.171, 7.076], [0.801, 6.593, 8.714], [9.848, 1.529, 6.478], [0.372, 5.374, 12.892], [6.014, 6.293, 10.87], [3.828, 8.836, 5.91], [10.162, 1.458, 14.372], [4.62, 3.964, 6.583], [5.775, 2.92, 13.052], [4.391, 3.298, 10.71], [0.04, 7.68, 9.676], [3.237, 8.404, 8.428], [8.519, 1.676, 12.229], [6.942, 4.901, 11.166], [1.2, 8.635, 16.763], [3.386, 10.49, 11.756], [7.57, 10.186, 7.727], [6.352, 1.637, 10.771], [2.565, 8.672, 6.954], [9.817, 9.734, 12.2], [9.697, 3.078, 6.885], [9.697, 2.354, 13.111], [6.262, 7.507, 11.868], [1.217, 7.006, 17.04], [2.15, 1.126, 6.354], [9.974, 0.565, 7.791], [9.91, 5.659, 6.761], [6.497, 2.114, 7.114], [3.567, 4.604, 10.303], [7.138, 0.727, 6.544], [7.674, 0.792, 11.21], [8.919, 4.444, 7.233], [8.658, 4.427, 8.851], [4.135, 9.626, 9.057], [7.294, 4.951, 9.519], [5.443, 9.072, 9.887], [1.339, 4.128, 12.468], [6.092, 4.233, 8.729], [1.908, 10.338, 12.304], [2.488, 2.455, 7.25], [8.942, 10.105, 8.609], [6.124, 3.7, 7.186], [1.508, 7.546, 6.471], [8.492, 1.073, 5.699], [6.845, 6.53, 9.458], [8.577, 0.362, 9.974], [9.856, 6.855, 10.913], [3.309, 4.565, 8.715], [6.03, 0.002, 5.598], [0.724, 1.404, 5.621], [2.203, 4.605, 11.177], [3.985, 2.878, 23.436], [5.735, 3.994, 23.717], [0.489, 5.404, 23.235], [5.729, 5.365, 25.186], [10.18, 6.52, 17.255], [7.882, 8.47, 20.452], [10.725, 5.312, 21.052], [7.488, 1.411, 24.827], [7.486, 0.155, 23.245], [10.077, 3.441, 16.364], [2.234, 0.115, 25.199], [10.218, 9.743, 17.619], [7.483, 8.129, 23.428], [4.126, 7.531, 20.483], [1.796, 6.651, 21.037], [0.672, 9.465, 19.456], [2.221, 8.295, 19.966], [3.686, 5.714, 21.222], [0.67, 2.463, 18.852], [4.218, 3.644, 17.686], [3.974, 5.405, 23.235], [6.058, 7.035, 15.514], [9.239, 3.993, 23.72], [9.232, 5.368, 25.187], [6.133, 8.903, 21.597], [7.439, 0.722, 14.846], [9.241, 0.116, 25.197], [5.736, 0.116, 25.2], [5.733, 9.246, 23.727], [5.003, 9.876, 20.391], [3.982, 0.154, 23.243], [9.138, 6.553, 20.592], [0.488, 2.878, 23.438], [3.979, 6.656, 24.821], [2.236, 3.996, 23.724], [0.422, 0.197, 21.086], [0.487, 0.156, 23.239], [0.482, 8.13, 23.431], [5.739, 2.558, 25.246], [2.228, 7.809, 25.25], [9.163, 4.14, 21.653], [3.892, 3.205, 15.688], [8.721, 8.626, 18.613], [3.987, 1.409, 24.827], [4.156, 7.668, 16.052], [2.341, 2.981, 17.77], [6.764, 6.724, 19.918], [2.238, 2.558, 25.254], [5.734, 7.806, 25.249], [7.78, 5.78, 15.767], [8.165, 1.176, 17.61], [7.481, 6.659, 24.816], [3.022, 0.662, 15.093], [7.478, 5.404, 23.231], [7.442, 5.124, 21.01], [9.234, 9.246, 23.723], [0.488, 1.407, 24.827], [0.332, 4.313, 19.395], [2.335, 4.179, 21.603], [8.531, 2.099, 15.874], [7.49, 2.879, 23.433], [9.229, 7.808, 25.248], [5.548, 4.343, 21.54], [2.19, 9.54, 21.537], [2.232, 9.246, 23.724], [3.981, 8.129, 23.436], [0.616, 0.998, 17.295], [3.974, 4.855, 19.416], [2.232, 5.366, 25.197], [9.237, 2.559, 25.254], [9.304, 9.421, 21.523], [0.482, 6.66, 24.82], [6.834, 3.105, 15.674], [6.53, 7.565, 17.426], [7.078, 9.741, 16.976], [1.839, 1.633, 20.292], [3.347, 9.632, 16.545], [0.383, 2.861, 12.108], [3.5, 5.289, 14.986], [4.858, 5.351, 16.836], [5.224, 2.436, 18.788], [5.209, 0.197, 16.629], [9.947, 5.348, 15.261], [4.623, 6.936, 18.341], [1.047, 7.855, 12.708], [6.985, 4.424, 13.961], [8.187, 6.208, 18.096], [1.7, 2.228, 15.613], [3.686, 9.311, 18.81], [6.698, 8.668, 14.808], [8.535, 9.475, 13.978], [5.399, 1.18, 20.978], [7.634, 4.141, 19.308], [1.594, 6.11, 15.733], [6.666, 9.954, 19.332], [2.244, 6.91, 18.287], [9.712, 1.405, 19.945], [3.876, 2.644, 20.747], [9.146, 9.467, 16.022], [5.197, 1.512, 14.932], [7.272, 1.864, 19.508], [5.343, 5.841, 14.017]]}, "notes_on_the_results": {"known_limit": "Where our DFT code holds a lanthanide's 4f shell in the core, it uses pslibrary's PAW files with an added f projector. That projector was set by agreement with VASP, so a repeat in VASP isn't wholly independent. "}, "run_times": ["melt and quench of 2 cells with the learned potential PET-MAD, 64 runs (174 atoms): 2,479 to 5,408 s each on 4 vCPUs (AMD EPYC, Intel Xeon).", "r²SCAN relaxation in our DFT code, 127 runs (174 atoms): 151 to 1,354 s each on 16 vCPUs (AMD EPYC, Intel Xeon).", "HSE06 single point in our DFT code, 4 runs (174 atoms): 646 to 1,273 s each on 16 vCPUs (AMD EPYC, Intel Xeon)."]}